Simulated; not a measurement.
{"property": "capture of carriers at a defect's level", "host": "Hf₀.₅Zr₀.₅O₂ in hafnia's polar orthorhombic form, with Hf and Zr in alternate (001) planes", "formula": "HfZrO4", "space_group": "Pc", "defect": "C on a site of O next to Si on a site of Hf", "symbol": "C_O–Si_Hf", "level": "(+2/+1)", "lies_on": "site 2 of O's 4 kinds (2 Hf and 1 Zr at a mean 2.11 Å in the crystal)", "method": "Every value is calculated by DFT, and not measured, in our plane-wave PAW DFT code. Each is under its method's name: the screened hybrid HSE06; DD-r²SCAN, which is r²SCAN with a share of 1/ε∞ = 0.205 of unscreened exact exchange; the middle-range hybrid HISS; or plain r²SCAN, whose gap is too narrow. The cell has 144 sites, on r²SCAN's lattice, with one mean-value k-point and smooth cutoffs centred on 510 eV (HSE06 and HISS) and 540 eV (DD-r²SCAN and r²SCAN). Each charge's start came from a search of many sites, shapes and spins in r²SCAN and HSE06, on an earlier build. HSE06 relaxed those starts. To find two states that a downhill path joins, one charge's structure is then given the other charge and relaxed. Each method relaxed both states at those spins, and followed each along the line through the minima, with closed shells kept unpolarised. Lower electronic states were searched for at both minima's structures, and not at the other points. The points take a looser SCF tolerance than the default, which moved a test's energy by under 0.2 meV. Where the carrier leaves its orbital on the defect, the difference of the two curves is extended as a straight line. Levels have Kumagai and Oba's correction (Phys. Rev. B 89, 195205), and count from that method's own band edges. The ions beyond the cell are added, as a second vibration that a point charge displaces, to the relaxation energies, Huang–Rhys factors, light, barriers and cross-sections. Cross-sections follow Alkauskas, Yan and Van de Walle (Phys. Rev. B 90, 075202), on each method's anharmonic curves. All take HSE06's electron–phonon coupling with the bands within 26 meV of the edge, uncorrected for the cell's charge, and a point charge's Sommerfeld factor at HSE06's harmonic mean mass. That analysis is by our own code. There is no spin–orbit coupling, dispersion term, vibrational entropy or narrowing of the gap by vibrations.", "lab_check": {"result": "This kind missed most of the marks that were set before it was compared with measurements. Only its levels passed. The figures are HSE06's, mostly for Si, Ge and GaN, and no gate oxide or silicon nitride was checked.", "levels": "Passed in HSE06 and DD-r²SCAN, and missed in the other two. 55 of 57 were found, and missed by 0.13 eV on average (10% of the gap), and by up to 0.67. DD-r²SCAN's missed by 0.13, HISS's by 0.18 and r²SCAN's by 0.28. Differences within a host missed by 0.14 eV, which is 90% of their mean size, though those over 0.2 eV had the right sign in 93% of pairs. The only three in oxides (Ga₂O₃ and ZnO) were all about 0.4 eV too shallow (34 to 71% of their depth). HSE06's gaps of GaN and AlN are 8% too narrow, and the other hybrids' 5 to 16% too wide. Oxides' gaps may be further off.", "relaxation_energies": "Missed. 20 were too large by 0.17 eV on average (53% of the measured mean), as an offset and not a factor, and the other hybrids' were larger still. In GaN about 0.07 eV of that comes from how the measured ones are defined. Changes within a host were good to 28%, and those over 0.1 eV had the right sign in 96% of pairs. Ten phonon energies were 37% too low, largely as they leave out the ions beyond the cell.", "light": "Missed. All 16 energies were too low, by 0.45 eV on average (17%; DD-r²SCAN's missed by 12% and HISS's by 11%) and by up to 1.3 in ZnO, though changes over 0.2 eV within a host all had the right sign. Ten widths in GaN were within 11% on average, but their order was unreliable.", "cross_sections": "Missed badly. 30 of 44 got a value. The 16 that release under three times their relaxation energy were off by a median factor of 10, and by up to 10⁵. The other 14 were off by a median factor of about 6,000, and by up to 10¹⁰ or more, nearly all too low, as were all 7 at attractive centres.", "barriers": "Missed. The cross-sections' own had a value for only 11, which missed by 0.02 eV on average, or as much as their size. Of the 16 classical barriers on the curves, 8 were under 0.1 eV, and the rest were 0.12 to 2.3 eV. So a high barrier or a small cross-section here doesn't show that the real capture is slow."}, "known_error": "A random sample, of 69 levels of 25 defects, was repeated in HSE06 in a cell about twice as large, at one k-point. In gaps over 2 eV the levels moved by 0.3% of the gap on average, the relaxation energies by 1.5% of their mean and the barriers by 5% of theirs. In narrower gaps those were 1.3%, 7% and 27%, the last mostly in a few cases. Cross-sections typically moved under twofold, but at worst by over 10⁵ (in Ge). By the later, fuller set of those repeats, about one in nine distances between the minima, and one in seven Huang–Rhys factors, moved by 10% or more. Searching 26 crossings in all coordinates changed their barriers by about 20% of their mean, and lowered 5 by over 0.1 eV. In a small cell, VASP's HSE06 repeated 172 sums of the two relaxation energies to 0.3% of their mean in the wider gaps, and to 0.5% in the narrower. In one more it ended in another electronic state, and was 55% higher. A barrier that rests on an extended curve is rough. Searching 61 defects again, with three times the random moves, found a lower state at 7 of their 183 stable charges (4%).", "definitions": "Q is the mass-weighted distance along the straight line from the higher charge's minimum (x = 0) to the lower's (x = 1). A charge's relaxation energy is its energy at the other's structure above its own minimum. Its phonon energy is from the cell's curvature along Q about that minimum, and its Huang–Rhys factor counts the phonons in its relaxation. A barrier on the curves is the least classical energy at which the two states meet, with the carrier at its band's edge. Tunnelling or a crossing off the line can make a real activation energy far lower, and a repulsive centre's field adds to it. Marcus's is (released − λ)²/4λ, for the mean relaxation energy λ, where the two are within twofold. A capture is inverted if it releases more than the final charge's relaxation energy. Light's energies are vertical ones, between the level and that band's edge. They're given where they lie in the gap and both charges keep the carrier on the defect, and don't show that it glows. A width is at half height, for a Gaussian. It takes one vibration along the line for all those in the cell, and so is narrower than they would give wherever soft and stiff ones both take part. A cross-section is for direct capture by many phonons alone, into one final structure, and is the coefficient over √(3kT/m), with the density-of-states mass. It leaves out capture through excited or hydrogen-like states, other vibrations, Auger capture and light, so a real one can be far larger. The carrier is taken to be in its band, though many oxides trap holes by themselves. A host's atom between the sites, with an empty site beside it, has sometimes just swung aside by about 1 Å, with its bonds whole. A small v is a vacancy.", "notes_with_values_in_HSE06_unless_they_name_another_method": ["In this host HSE06 traps a hole with no defect, about 0.35 eV from its band's edge. So a defect binds one only by as much as its level is deeper than that.", "Some of these results are doubtful; see the notes after them."], "band_gap_eV": {"HSE06": 5.62, "DD-r²SCAN": 6.33, "HISS": 6.49, "r²SCAN": 4.47}, "level_above_valence_band_eV": {"HSE06": 2.78, "DD-r²SCAN": 3.03, "HISS": 3.32, "r²SCAN": 1.92}, "distance_between_the_minima_u½Å": {"HSE06": 2.29, "DD-r²SCAN": 2.28, "HISS": 2.24, "r²SCAN": 2.27}, "longest_move_of_an_atom_Å": {"HSE06": 0.13, "DD-r²SCAN": 0.13, "HISS": 0.13, "r²SCAN": 0.14}, "part_of_each_relaxation_energy_from_ions_beyond_the_cell_eV": 0.29, "states": [{"charge": 2, "net_spin_μB": 0, "structure_in_HSE06": "One Si lies 0.83 Å from a 7-fold site of Hf, with 3 O at 1.62 to 1.66 Å and 1 C at 1.91 Å. One C lies between the sites, with 1 O at 1.29 Å, 1 Si at 1.91 Å and 1 Zr at 2.57 Å. A 3-fold site of O is empty, 2.53 Å from the Si and 1.30 Å from the C. Those two atoms are 1.91 Å apart.", "relaxation_energy_eV": {"HSE06": 1.22, "DD-r²SCAN": 1.26, "HISS": 1.31, "r²SCAN": 1.13}, "phonon_energy_meV": {"HSE06": 40, "DD-r²SCAN": 42, "HISS": 43, "r²SCAN": 39}, "Huang_Rhys_factor": {"HSE06": 27.0, "DD-r²SCAN": 27.0, "HISS": 27.0, "r²SCAN": 25.0}}, {"charge": 1, "net_spin_μB": 1, "structure_in_HSE06": "One Si lies 0.79 Å from a 7-fold site of Hf, with 3 O at 1.65 to 1.69 Å and 1 C at 1.85 Å. One C lies between the sites, with 1 O at 1.43 Å, 1 Si at 1.85 Å and 1 Zr at 2.45 Å. A 3-fold site of O is empty, 2.44 Å from the Si and 1.17 Å from the C. Those two atoms are 1.85 Å apart.", "relaxation_energy_eV": {"HSE06": 1.18, "DD-r²SCAN": 1.22, "HISS": 1.27, "r²SCAN": 1.11}, "phonon_energy_meV": {"HSE06": 37, "DD-r²SCAN": 38, "HISS": 40, "r²SCAN": 36}, "Huang_Rhys_factor": {"HSE06": 28.0, "DD-r²SCAN": 28.0, "HISS": 28.0, "r²SCAN": 26.0}}], "electron_capture": {"reaction": "C_O–Si_Hf(+2) + e⁻ → C_O–Si_Hf(+1)", "centre": "attractive", "energy_released_eV": {"HSE06": 2.84, "DD-r²SCAN": 3.3, "HISS": 3.18, "r²SCAN": 2.55}, "barrier_rests_on_an_extended_curve_in": "DD-r²SCAN and r²SCAN", "Marcus's_barrier_eV": {"HSE06": 0.56, "DD-r²SCAN": 0.86, "HISS": 0.69, "r²SCAN": 0.46}, "emitted_light_eV": {"HSE06": 1.66, "DD-r²SCAN": 2.08, "HISS": 1.91, "r²SCAN": 1.44}, "its_width_at_0_K_eV": {"HSE06": 0.56, "DD-r²SCAN": 0.57, "HISS": 0.59, "r²SCAN": 0.54}, "absorbed_light_that_frees_the_carrier_eV": {"HSE06": 4.06, "DD-r²SCAN": 4.57, "HISS": 4.49, "r²SCAN": 3.68}, "doubts_on_the_cross_section": "An attractive centre often captures much faster through its hydrogen-like states.", "direct_multiphonon_cross_section_at_300_K_cm²": {"HSE06": 9.1e-20, "DD-r²SCAN": 1.6e-22, "HISS": 5.6e-21, "r²SCAN": 1.3e-18}, "its_range_among_the_hybrids_in_decades": 2.8, "in_HSE06": {"coupling_eV_per_u½Å": 0.021, "coupling_taken_at": "C_O–Si_Hf(+1)", "Sommerfeld_factor_at_300_K": 18.0, "coefficient_at_300_K_cm³_per_s": 7.9e-13, "cross_section_cm²": {"150 K": 2.6e-20, "450 K": 5.1e-19}, "its_activation_energy_near_300_K_eV": 0.09}}, "hole_capture": {"reaction": "C_O–Si_Hf(+1) + h⁺ → C_O–Si_Hf(+2)", "centre": "repulsive", "energy_released_eV": {"HSE06": 2.78, "DD-r²SCAN": 3.03, "HISS": 3.32, "r²SCAN": 1.92}, "Marcus's_barrier_eV": {"HSE06": 0.52, "DD-r²SCAN": 0.64, "HISS": 0.8, "r²SCAN": 0.14}, "emitted_light_eV": {"HSE06": 1.56, "DD-r²SCAN": 1.77, "HISS": 2.0, "r²SCAN": 0.79}, "its_width_at_0_K_eV": {"HSE06": 0.57, "DD-r²SCAN": 0.58, "HISS": 0.6, "r²SCAN": 0.54}, "absorbed_light_that_frees_the_carrier_eV": {"HSE06": 3.96, "DD-r²SCAN": 4.25, "HISS": 4.58, "r²SCAN": 3.03}, "direct_multiphonon_cross_section_at_300_K_cm²": {"HSE06": 2e-22, "DD-r²SCAN": 1.3e-23, "HISS": "under 1e-24", "r²SCAN": 8e-19}, "in_HSE06": {"coupling_eV_per_u½Å": 0.01, "coupling_taken_at": "C_O–Si_Hf(+2)", "Sommerfeld_factor_at_300_K": 0.016, "coefficient_at_300_K_cm³_per_s": 1.5e-15, "cross_section_cm²": {"150 K": 7e-24, "450 K": 2.7e-21}, "its_activation_energy_near_300_K_eV": 0.16}}, "agreement_between_methods": {"the_level_lies": {"in the gap's lower half": "HSE06, DD-r²SCAN and r²SCAN", "in the gap's upper half": "HISS"}, "the_lower_barrier_on_the_curves_is": {"the hole's": "HSE06, DD-r²SCAN, HISS and r²SCAN"}, "the_electron's_capture_is": {"inverted": "HSE06, DD-r²SCAN, HISS and r²SCAN"}, "the_hole's_capture_is": {"inverted": "HSE06, DD-r²SCAN, HISS and r²SCAN"}, "range_of_λ_among_the_hybrids_as_percent_of_its_mean": 7}, "atoms_in_HSE06": {"orbital_that_takes_the_carrier": "By Löwdin's projections at x = 0.5 and one k-point, which can make like atoms differ, it has 66% on C1 (mostly p) and 11% on O1 (mostly p), and 1% on the half of the atoms that is furthest from the defect.", "bonds_and_near_distances_that_change_most_Å_from_+2_to_+1": ["Zr2–O1 2.412 → 2.261", "O1–C1 1.290 → 1.430", "Zr1–O1 3.001 → 2.862", "Zr1–C1 2.567 → 2.447", "Zr2–O9 2.162 → 2.237", "O1–Hf2 2.206 → 2.132"], "columns": "atom | place at x = 0, in Å from the defect's middle | move to x = 1, in Å | moments at x = 0 and 1, in μB | Bader charges likewise", "nearest_atoms": ["Si1 | 0.23 0.99 1.01 | -0.01 -0.10 -0.03 | 0.00 0.07 | 3.15 3.15", "C1 | 0.45 -0.18 -0.49 | -0.12 -0.05 0.00 | 0.00 0.60 | -0.09 -0.76", "O1 | 1.74 -0.26 -0.56 | 0.01 -0.04 -0.11 | 0.00 0.10 | -1.32 -1.28", "O2 | -1.07 1.84 1.47 | 0.00 -0.04 -0.02 | 0.00 0.00 | -1.56 -1.56", "O3 | 0.69 -0.09 2.15 | -0.01 0.02 0.09 | 0.00 0.03 | -1.53 -1.54", "O4 | 1.44 2.07 1.37 | -0.01 -0.05 -0.03 | 0.00 0.00 | -1.54 -1.53", "Zr1 | -0.05 -1.80 -2.42 | 0.02 0.04 0.05 | 0.00 0.02 | 2.69 2.68", "O5 | -1.36 -2.92 -1.03 | -0.01 -0.04 0.00 | 0.00 0.00 | -1.41 -1.41", "Hf1 | -2.58 -1.89 0.29 | 0.04 0.01 0.00 | 0.00 0.01 | 2.75 2.75", "O6 | -3.21 -0.17 -0.54 | 0.01 0.01 0.01 | 0.00 0.00 | -1.38 -1.38", "O7 | -1.81 -0.78 1.89 | -0.02 -0.02 0.05 | 0.00 0.01 | -1.38 -1.38", "O8 | 0.80 -0.10 -3.13 | 0.02 -0.04 -0.09 | 0.00 0.02 | -1.34 -1.35", "Zr2 | 2.54 0.99 -2.46 | -0.05 -0.04 0.05 | 0.00 0.02 | 2.74 2.75", "Hf2 | 2.91 -1.96 0.20 | -0.05 0.06 -0.03 | 0.00 0.02 | 2.77 2.78", "O9 | 4.11 1.90 -3.64 | 0.00 -0.01 0.01 | 0.00 0.00 | -1.38 -1.38"]}, "curves_in_HSE06": {"columns": "x | Q in u½Å | the cell's energy in eV above its own minimum, of C_O–Si_Hf(+2) | of C_O–Si_Hf(+1). Brackets mark a point that the curve leaves out, as one charge's electrons are changing their state there or before it, and a dash one that wasn't obtained.", "points": ["-1.49 | -3.41 | 2.614 | –", "-1.11 | -2.55 | 1.414 | (3.933)", "-0.75 | -1.71 | 0.614 | 2.769", "-0.38 | -0.86 | 0.150 | 1.710", "0.00 | 0.00 | 0.000 | 0.893", "0.25 | 0.57 | 0.063 | 0.498", "0.50 | 1.15 | 0.244 | 0.220", "0.75 | 1.72 | 0.537 | 0.055", "1.00 | 2.29 | 0.933 | 0.000", "1.40 | 3.21 | 1.765 | 0.137", "1.84 | 4.22 | 2.921 | 0.596", "2.29 | 5.25 | 4.318 | 1.398", "2.77 | 6.34 | (5.934) | 2.598"]}, "host_crystal": {"primitive_cell_Å": ["0.0000 5.0511 0.0000", "-0.0077 0.0000 5.0781", "5.2654 0.0000 -0.0080"], "supercell_matrix": [[-2, 1, -1], [1, -2, -1], [-1, -2, 1]], "nearest_image_Å": 12.5, "means_over_directions_in_r²SCAN": {"optical_permittivity": 4.88, "static_permittivity": 23.6, "mean_longitudinal_optical_phonon_meV": 83}, "masses_of_one_band_and_valley_in_HSE06": {"electron": {"density_of_states": 1.8, "harmonic_mean": 1.8}, "hole": {"density_of_states": 2.5, "harmonic_mean": 1.7}}}, "notes_on_the_results": {"notes_with_values_in_HSE06_unless_they_name_another_method": ["This C_O–Si_Hf(+2) lies 0.64 eV above the lowest that was found at that charge, which lies on site 4 of O's 4 kinds (2 Hf and 2 Zr at a mean 2.19 Å in the crystal). The level between the two charges' lowest states, which needs a change of site, is at 3.42 eV from the valence band's edge.", "In C_O–Si_Hf(+2), C has left its site.", "In C_O–Si_Hf(+1), C has left its site."]}, "run_times": ["HSE06 relaxation and search for lower electronic states in our DFT code, 4 runs (144 atoms): 30 to 52 s each on one H100.", "HSE06 in our DFT code: both charges' relaxations, the points of both curves, and the searches for lower electronic states (144 atoms): 229 s on one H100.", "HSE06 relaxation of the perfect supercell, and band edges in the primitive cell, in our DFT code (144 atoms): 24 s on one H200.", "HSE06 electron–phonon couplings with the band edges in our DFT code (144 atoms): 142 s on one H100.", "DD-r²SCAN in our DFT code: both charges' relaxations, the points of both curves, and the searches for lower electronic states (144 atoms): 362 s on one H100.", "DD-r²SCAN relaxation of the perfect supercell, and band edges in the primitive cell, in our DFT code (144 atoms): 24 s on one H200.", "HISS in our DFT code: both charges' relaxations, the points of both curves, and the searches for lower electronic states (144 atoms): 286 s on one H100.", "HISS relaxation of the perfect supercell, and band edges in the primitive cell, in our DFT code (144 atoms): 34 s on one H200.", "r²SCAN in our DFT code: both charges' relaxations, the points of both curves, and the searches for lower electronic states (144 atoms): 1,016 s on 32 vCPUs (Intel Xeon 6975P-C).", "r²SCAN relaxation of the perfect supercell, and band edges in the primitive cell, in our DFT code (144 atoms): 17 s on 32 vCPUs (AMD EPYC)."]}